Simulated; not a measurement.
{"formula": "Sr2Cu3Si5", "space_group": "Ibam", "property": "relaxed structure and formation energy", "method": {"name": "r²SCAN", "program": "dft", "known_error": "On alloys and other crystals with few anions or none in our tests, it missed measured formation enthalpies by 0.05 eV per atom and volumes by 1.5% on average. Its competing phases and elements may have used any of our builds. Put on one zero, their energies agreed within 0.13 meV per atom in nine of ten, but about one magnetic run in fifty ended in another state."}, "notes": ["The hull is built from a list of measured and predicted phases of these elements, in the same method. Most of those were relaxed by a learned potential and then loosely by DFT, which in a few left the potential's cell as it was.", "In our tests the cohesive energies of 22 transition metals missed by 0.4 eV per atom on average, and a compound carries its elements' errors in proportion.", "The states at the Fermi level are averaged over about 0.1 eV.", "A label such as Cu1 counts that element's sites, in the structure's order.", "The formation energy is relative to fcc Sr (ferromagnetic in r²SCAN, unlike the real metal; the moments lower that metal by about 8 meV per Sr atom), fcc Cu and diamond Si.", "Our list of phases has no other structure of this formula, so none was compared."], "values": {"formation_energy_eV_per_atom": -0.32, "energy_above_hull_meV_per_atom": 50, "cohesive_energy_eV_per_atom": 4.18, "band_gap_eV": 0.0, "states_at_fermi_level_per_eV_per_atom": 0.22, "unenhanced_sommerfeld_coefficient_mJ_per_K2_per_mol_of_atoms": 0.51, "density_g_per_cm3": 4.83, "volume_Å3_per_atom": 17.41, "magnetic_order": "none", "dimensions_of_bonding": 3, "is_polar": false, "nearest_neighbours_Å": {"Cu–Si": 2.43, "Sr–Si": 3.13}, "neighbours": {"Sr": "10 Si at 3.13 to 3.29 Å and 6 Cu at 3.17 to 3.31 Å", "Cu1": "6 Si (4 at 2.46 and 2 at 2.86 Å), 2 Cu at 2.92 Å and 4 Sr at 3.31 Å", "Cu2": "5 Si (2 at 2.43, 2 at 2.45 and 1 at 2.47 Å) and 4 Sr (2 at 3.17, 1 at 3.18 and 1 at 3.23 Å)", "Si1": "4 Cu at 2.45 Å, 4 Si (2 at 2.92 and 2 at 3.01 Å) and 4 Sr at 3.24 Å", "Si2": "3 Cu (2 at 2.43 and 1 at 2.86 Å), 4 Si (2 at 2.46 and 2 at 2.92 Å) and 4 Sr (2 at 3.28 and 2 at 3.29 Å) [1 more Si at 3.01 Å]", "Si3": "3 Cu (2 at 2.46 and 1 at 2.47 Å), 2 Si at 2.46 Å and 4 Sr (1 at 3.13, 2 at 3.16 and 1 at 3.19 Å)"}, "lowest_mixture_of_other_formulas": [{"formula": "Sr2CuSi3", "space_group": "Fmmm", "share_of_atoms": 0.529, "formation_energy_eV_per_atom": -0.549, "structure_is_from": "OQMD"}, {"formula": "SrCu9Si4", "space_group": "I4/mcm", "share_of_atoms": 0.329, "formation_energy_eV_per_atom": -0.243, "structure_is_from": "the Materials Project"}, {"formula": "Si", "share_of_atoms": 0.141}], "energy_above_that_mixture_meV_per_atom": 50}, "structure": {"cell": {"a": 10.177, "b": 11.729, "c": 5.836}, "sites": [["Sr", "8j", 0.2459, 0.3756, 0], ["Cu", "4a", 0, 0, 0.25], ["Cu", "8j", 0.1232, 0.6295, 0], ["Si", "4b", 0.5, 0, 0.25], ["Si", "8g", 0, 0.2435, 0.25], ["Si", "8j", 0.1346, 0.1214, 0]], "relaxed_in": "r²SCAN", "before_relaxation": {"source": "a guess, made by putting other elements into a known structure and scaling its cell", "space_group": "C2/c", "cell": {"a": 11.907, "b": 11.622, "c": 5.791, "beta": 118.43}, "sites": [["Sr", "8f", 0.2464, 0.1244, 0.2451], ["Cu", "4e", 0, 0.504, 0.25], ["Cu", "8f", 0.1301, 0.1297, 0.634], ["Si", "4e", 0, 0.003, 0.25], ["Si", "4e", 0, 0.2525, 0.25], ["Si", "4e", 0, 0.741, 0.25], ["Si", "8f", 0.1397, 0.38, 0.1442]]}}, "notes_on_the_results": {"notes": ["DFT reaches this structure both by itself and after a learned potential has taken the relaxation's first steps. No distortion of lower symmetry was looked for, except any that an order of spins or orbitals brings, so the crystal may be unstable against one.", "The crystal's relaxation began in space group C2/c with 20 atoms in the primitive cell, and ended within 0.03 Å of the higher symmetry of space group Ibam.", "No lower state came from starting with parallel spins.", "Its electrons could fill whole bands, but these overlap the next by at least 0.97 eV."]}, "run_times": {"relaxation_and_ground_state": ["The learned potential PET-MAD, first guess at the structure, which DFT may not use (20 atoms): 14 s on 4 vCPUs (AMD EPYC).", "r²SCAN single point, 2 runs (20 atoms, 32 k-points, spin-polarised): 38 to 39 s each on 4 vCPUs (Intel Xeon).", "r²SCAN single point, 3 runs (20 atoms, 90 k-points, light settings): from 7 s to 13 s (both of those: spin-polarised) on 16 vCPUs (AMD EPYC), summing to 32 s.", "r²SCAN relaxation, 3 runs (20 atoms): from 11 s (45 k-points, 5 steps) to 45 s (288 k-points, 4 steps) on 16 vCPUs (AMD EPYC), summing to 74 s.", "r²SCAN single point with band energies (20 atoms, 144 k-points, bands at 188 k-points): 18 s on 16 vCPUs (AMD EPYC).", "Together these used 39 vCPU-minutes."]}}